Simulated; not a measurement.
{"formula": "YBSe3", "space_group": "P2_1/c", "property": "relaxed structure and formation energy", "method": {"name": "r²SCAN", "program": "dft", "known_error": "On compounds other than oxides and halides in our tests, it missed measured formation enthalpies by 0.06 eV per atom and volumes by 1.6% on average. Its competing phases and elements may have used any of our builds. Put on one zero, their energies agreed within 0.13 meV per atom in nine of ten, but about one magnetic run in fifty ended in another state."}, "notes": ["A learned potential took the relaxation's first steps, and DFT finished it. No distortion of lower symmetry was looked for, except any that an order of spins or orbitals brings, so the crystal may be unstable against one.", "The hull is built from a list of measured and predicted phases of these elements, in the same method. Most of those were relaxed by a learned potential and then loosely by DFT, which in a few left the potential's cell as it was.", "In our tests the cohesive energies of 22 transition metals missed by 0.4 eV per atom on average, and a compound carries its elements' errors in proportion.", "A label such as Se1 counts that element's sites, in the structure's order.", "Our list of phases has no other structure of this formula, so none was compared.", "The gap in r²SCAN is typically 20 to 30% too narrow, by our tests."], "values": {"formation_energy_eV_per_atom": -1.125, "energy_above_hull_meV_per_atom": 80, "cohesive_energy_eV_per_atom": 4.7, "band_gap_eV": 1.81, "gap_is_direct": false, "least_direct_gap_eV": 1.93, "density_g_per_cm3": 4.99, "volume_Å3_per_atom": 22.42, "magnetic_order": "none", "dimensions_of_bonding": 3, "is_polar": false, "nearest_neighbours_Å": {"B–Se": 1.94, "Y–Se": 2.88}, "neighbours": {"Y": "8 Se at 2.88 to 3.23 Å", "B": "3 Se (1 at 1.94, 1 at 1.95 and 1 at 1.97 Å)", "Se1": "1 B at 1.97 Å and 3 Y (1 at 2.96, 1 at 3.00 and 1 at 3.08 Å)", "Se2": "1 B at 1.95 Å and 3 Y (1 at 2.98, 1 at 3.08 and 1 at 3.23 Å)", "Se3": "1 B at 1.94 Å and 2 Y at 2.88 and 2.94 Å"}, "shortest_distances_of_other_pairs_Å": {"Y–B": 3.31}, "lowest_mixture_of_other_formulas": [{"formula": "Y2Se3", "space_group": "Fddd", "share_of_atoms": 0.5, "formation_energy_eV_per_atom": -2.198, "structure_is_from": "the Materials Project"}, {"formula": "BSe2", "space_group": "P2_1/c", "share_of_atoms": 0.3, "formation_energy_eV_per_atom": -0.194, "structure_is_from": "the Materials Project"}, {"formula": "BSe", "space_group": "C2/m", "share_of_atoms": 0.2, "formation_energy_eV_per_atom": -0.238, "structure_is_from": "our own calculations"}], "energy_above_that_mixture_meV_per_atom": 80}, "structure": {"cell": {"a": 6.595, "b": 7.453, "c": 10.997, "beta": 123.95}, "sites": [["Y", "4e", 0.2046, 0.1284, 0.2469], ["B", "4e", 0.1975, 0.65, 0.0933], ["Se", "4e", 0.0671, 0.1955, 0.9327], ["Se", "4e", 0.2737, 0.6873, 0.9474], ["Se", "4e", 0.3929, 0.0091, 0.7592]], "relaxed_in": "r²SCAN", "before_relaxation": {"source": "a calculated one from the Alexandria database", "space_group": "P2_1/c", "cell": {"a": 6.633, "b": 7.491, "c": 11.028, "beta": 124.08}, "sites": [["Y", "4e", 0.2058, 0.1287, 0.2473], ["B", "4e", 0.1985, 0.6501, 0.0938], ["Se", "4e", 0.0667, 0.1952, 0.9328], ["Se", "4e", 0.2745, 0.6879, 0.9472], ["Se", "4e", 0.3943, 0.0094, 0.7606]]}}, "notes_on_the_results": {"notes": ["Through its 8 Se, Y shares edges with 4 Y and 2 B, and corners with 6 Y and 4 B. Through its 3 Se, B shares edges with 2 Y, and corners with 4 Y.", "The formation energy is relative to hcp Y (ferromagnetic in r²SCAN, unlike the real metal; the moments lower that metal by about 40 meV per Y atom), α-rhombohedral B and trigonal Se.", "No moments survive from a start with parallel spins.", "The band gap is indirect, from a point near k = (0.29, 0, 0.05) to a point near k = (0.5, 0.46, 0). The least direct gap lies at a point near k = (0.45, 0, −0.04). Here k is in the reciprocal axes of the conventional cell."]}, "run_times": {"relaxation_and_ground_state": ["The learned potential PET-MAD, first guess at the structure, which DFT may not use (20 atoms): 11 s on 4 vCPUs (AMD EPYC).", "r²SCAN single point (20 atoms, 24 k-points, spin-polarised): 22 s on 4 vCPUs (AMD EPYC).", "r²SCAN single point (20 atoms, 96 k-points): 13 s on 16 vCPUs (AMD EPYC).", "r²SCAN relaxation (20 atoms, 24 k-points, 7 steps): 8 s on 16 vCPUs (AMD EPYC).", "r²SCAN single point with band energies, 3 runs (20 atoms, 24 k-points): from 9 s (bands at 19 k-points) to 17 s (bands at 56 k-points) on 16 vCPUs, summing to 42 s.", "Together these used 19 vCPU-minutes."]}}